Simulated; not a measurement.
{"formula": "WRh3", "space_group": "P6_3/mmc", "property": "electric field gradients and quadrupole couplings", "method": {"name": "r²SCAN", "program": "dft", "known_error": "In our tests on 74 crystals, 83 quadrupole couplings of various elements lay typically 10% from the measured ones, and within 25% four times in five, though small ones can be far off."}, "notes": ["The gradients are for atoms at rest. Vzz is the tensor's principal value of largest size.", "Spin–orbit coupling is left out, which can move the gradients at and beside W. In our tests it moved some heavy elements' by next to nothing, and Bi's in Bi₂Se₃ by over half.", "We haven't compared a gradient at W with measurement, so the known error doesn't cover it."], "caution": "Some of these results are doubtful; see the notes after them.", "values": {"sites": {"W": {"Vzz_1e21_V_per_m2": -6.58, "asymmetry": 0.0}, "Rh": {"Vzz_1e21_V_per_m2": 2.17, "asymmetry": 0.77, "Vzz_axis": "at right angles to c (towards a neighbouring W)"}}}, "structure": {"cell": {"a": 5.467, "c": 4.34}, "sites": [["W", "2c", "1/3", "2/3", 0.25], ["Rh", "6h", 0.833, 0.666, 0.25]], "relaxed_in": "r²SCAN", "starting_structure": "a measured one from the Crystallography Open Database"}, "ground_state": {"method": "r²SCAN", "program": "dft", "energy_above_hull_meV_per_atom": 0, "magnetic_order": "none"}, "notes_on_the_results": {"notes": ["By Löwdin's projections, Rh's d orbitals hold 8.20 electrons, and dxy + dx²−y² − (dxz + dyz)/2 − dz² is 0.00, with z along the axis of Vzz. These counts move charge from anions to cations, so they compare only between sites with like neighbours, and to about 0.03 electron. A positive imbalance makes Vzz more positive, but uneven p orbitals, which aren't counted, often outweigh it.", "At W, a coarser mesh of k-points may change the gradient by up to a quarter, or by 0.04 × 10²¹ V/m² where it is small.", "The remaining notes are on the crystal's structure and ground state.", "Learned potentials relaxed some other structures of this formula and put them higher, and DFT didn't calculate them, so one may still be lower."]}, "run_times": {"this_property": ["r²SCAN single point with electric field gradients (8 atoms, 4,275 k-points): 11 s on 16 vCPUs (AMD EPYC).", "r²SCAN single point with electric field gradients (8 atoms, 2,160 k-points): 17 s on 4 vCPUs (AMD EPYC).", "r²SCAN single point (8 atoms, 972 k-points): 15 s on 4 vCPUs (AMD EPYC).", "Together these used 5.1 vCPU-minutes."]}}